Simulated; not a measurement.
{"formula": "CaTeO4", "space_group": "P2/c", "property": "elastic stiffness", "method": {"name": "r²SCAN, from the stresses under strains of about 1% with the atoms relaxed, at 0 K", "program": "dft", "known_error": "In our tests of r²SCAN on semiconductors and insulators without moments, the bulk modulus was typically 6% from the measured one (167 crystals), and the shear modulus 4%, mostly too high (57)."}, "notes": ["The constants are the independent ones, in Voigt's notation, with x along a and y in the plane of a and b.", "The first three moduli are a polycrystal's, as Hill's means of Reuss's and Voigt's bounds, and they give the sound speeds and the Debye temperature. The hydrostatic bulk modulus is a single crystal's, in the limit of zero pressure. The minimum conductivity is Cahill's estimate of what vibrations alone would carry in the same solid fully disordered, at high temperature, and isn't the crystal's.", "An elastically stable crystal can still have unstable vibrations.", "The values leave out spin–orbit coupling.", "The remaining notes are on the crystal's structure and ground state.", "The gap in r²SCAN is typically 20 to 30% too narrow, by our tests."], "structure": {"cell": {"a": 5.188, "b": 5.836, "c": 5.226, "beta": 94.05}, "sites": [["Ca", "2e", 0, 0.177, 0.25], ["Te", "2f", 0.5, 0.6588, 0.25], ["O", "4g", 0.2549, 0.1363, 0.6213], ["O", "4g", 0.3016, 0.406, 0.0548]], "relaxed_in": "r²SCAN", "starting_structure": "a guess, made by putting other elements into another crystal's structure, and relaxing or resizing it with learned potentials"}, "values": {"bulk_modulus_GPa": 109, "shear_modulus_GPa": 51.9, "young_modulus_GPa": 134, "poisson_ratio": 0.29, "elastically_stable": true, "elastic_constants_GPa": {"C11": 182, "C12": 85.1, "C13": 88.9, "C22": 140, "C23": 53.7, "C33": 229, "C44": 55.7, "C55": 66.2, "C66": 58.2, "C15": 6.8, "C25": -27.6, "C35": 33.9, "C46": -19.8}, "density_g_per_cm3": 4.88, "hydrostatic_bulk_modulus_GPa": 106, "bulk_modulus_bounds_GPa": [106, 112], "shear_modulus_bounds_GPa": [46.3, 57.6], "universal_anisotropy_index": 1.3, "bulk_over_shear_modulus": 2.1, "young_moduli_along_x_y_z_GPa": [113, 81.9, 163], "linear_compressibilities_along_x_y_z_per_TPa": [1.87, 5.3, 2.27], "longitudinal_sound_speed_km_per_s": 6.05, "transverse_sound_speed_km_per_s": 3.26, "mean_sound_speed_km_per_s": 3.64, "debye_temperature_K": 460, "minimum_lattice_thermal_conductivity_W_per_m_K": 1.3}, "ground_state": {"method": "r²SCAN", "program": "dft", "energy_above_hull_meV_per_atom": 30, "magnetic_order": "none"}, "notes_on_the_results": {"notes": ["The remaining notes are on the crystal's structure and ground state.", "The crystal lies 30 meV per atom above another structure of this formula, one from the Materials Project in space group Pbcn."]}, "run_times": {"this_property": ["r²SCAN relaxation in a fixed cell for the elastic constants, 9 runs (12 atoms, 120 k-points): from 7 s (3 steps) to 15 s (5 steps) on 16 vCPUs (AMD EPYC), summing to 1.8 min."]}}